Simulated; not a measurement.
{"subject": "Segregation of Cu in place of Si to the (103)[010] symmetric tilt boundary of WSi2 (C11b)", "series": ["Guests in place of Si at the (103)[010] symmetric tilt boundary of WSi2 (C11b), in which the guest changes", "Cu in place of Si at the grain boundaries of WSi2 (C11b), in which the boundary changes"], "method": "Plane-wave PAW r²SCAN, at a cutoff of 450 eV, with no spin–orbit coupling, zero-point energy or entropy. The periodic cell has 210 sites and one guest for every 1.00 nm² of the boundary, 10.1 Å from its images. Its size is fixed, and its second boundary, whose atoms are held, is 14.2 Å away. The learned potential PET-MAD proposed forms at the boundary from 36 starts. r²SCAN relaxed 4 of those forms, mostly the likeliest to be lowest. The perfect crystal, in a cell of 81 sites, was searched likewise. Throughout, the perfect crystal included, the guest replaces one Si atom. It may prefer another sort of site, which isn't compared here. A guest beside a vacancy wasn't tried, and a large one may lie lower there. Relaxations ran to 0.015 eV/Å, looser than the program's default, on 4 k-points with a Gaussian smearing of 0.25 eV. Each energy is a single point on 19 k-points, at a smearing of 0.15 eV, with a search for lower electronic states, extrapolated to no smearing. In those the program solves a few k-points and interpolates to the rest, which isn't its default, and the search's trials take a coarser mesh. The other cells' meshes are about as dense. The other methods are such single points on r²SCAN's lowest structures, scaled to their own volume of WSi2: PBEsol (360 eV, lengths × 0.9988) and RPBE (360 eV, lengths × 1.011). Neighbours are an element's atoms up to 1.25 times as far as its nearest. A segregation energy is a form's energy less that of the guest's lowest form in the perfect crystal, so a negative one means that the boundary binds it. The perfect crystal's lowest form was also relaxed in r²SCAN in a cell of 432 sites. That changes its lowest energy by -0.34 eV in r²SCAN, -0.28 eV in PBEsol and -0.27 eV in RPBE, and the segregation energies count from there. Whether the guest would dissolve or precipitate isn't tested.", "known_errors": "In our tests on 6 cases in conducting compounds, twice the area moved the lowest segregation energy by 0.03 eV on average (3% of the mean size, and at most 0.05 eV), and the change in the work of separation by 0.02 eV on average (2% of the mean size, and at most 0.03 eV). Harder searches on other potentials found a form over 0.05 eV lower, in the bulk or at the boundary, in 1 of 20 random cases, and on the faces in 1 of 20. The wider cells were of NiAl, RuAl and TiN, the searches were in those, ZrN and TaN, and neither had a silicide or an antisite. In MoSi2 and WSi2 a defect's energy can converge slowly with the cell's size. So a weak binding's sign may differ at a lower coverage. ", "lab_check": "Too few measurements could be compared to pass or fail our segregation energies in conducting compounds. Against the only one, a loosely measured free energy in NiAl, r²SCAN bound the guest too strongly, by 438% of the measured size.", "clean_boundary": {"method": "r²SCAN", "crystal": "C11b", "disorientation_deg": 78.16, "energy_J_m2": 0.89, "excess_volume_A": 0.03, "work_of_separation_J_m2": 4.23, "roomiest_hole_radius_A": 1.75, "roomiest_hole_radius_in_the_bulk_A": 1.74, "repeat_in_coincidence_cells": 1, "found_by": "A search of 1,704 trials on interatomic potentials, ranked by the learned PET-MAD, varied the grains' slide, the boundary's number of atoms and its repeat, at the crystal's composition. r²SCAN relaxed the lowest candidates, and this is the lowest of those that ended soundly, or the simplest that ties with it."}, "in_the_perfect_crystal": [{"form": "in place of Si", "r²SCAN": {"site_without_the_guest": {"neighbours": "9 Si at a mean 2.88 Å and 5 W at a mean 2.61 Å", "Voronoi_volume_A3": 13.4}, "guest_to_neighbours_A": {"Si": [2.51, 2.52, 2.52, 2.52, 2.52], "W": [2.65, 2.7, 2.7, 2.7, 2.7]}, "guest_Voronoi_volume_A3": 13.1, "largest_move_of_the_host_A": 0.1, "guest_Bader_charge_e": -0.18}}], "at_the_boundary": [{"form": "in place of Si, on the plane", "such_places_per_nm2": 5.02, "r²SCAN": {"site_without_the_guest": {"neighbours": "6 Si at a mean 2.82 Å and 6 W at a mean 2.62 Å", "Voronoi_volume_A3": 13.5}, "guest_to_neighbours_A": {"Si": [2.55, 2.55, 2.57, 2.57, 3.13, 3.13], "W": [2.65, 2.65, 2.65, 2.65, 2.71, 2.71]}, "guest_Voronoi_volume_A3": 13.5, "largest_move_of_the_host_A": 0.1, "guest_Bader_charge_e": -0.16, "segregation_energy_eV": -0.89}}, {"form": "in place of Si, on the plane", "such_places_per_nm2": 5.02, "r²SCAN": {"site_without_the_guest": {"neighbours": "4 W at a mean 2.62 Å and 10 Si at a mean 2.86 Å", "Voronoi_volume_A3": 13.6}, "guest_to_neighbours_A": {"Si": [2.53, 2.53, 2.53, 2.53, 2.61, 2.61], "W": [2.67, 2.67, 2.7, 2.7]}, "guest_Voronoi_volume_A3": 13.2, "largest_move_of_the_host_A": 0.11, "guest_Bader_charge_e": -0.17, "segregation_energy_eV": -0.33}}, {"form": "in place of Si, 2.0 Å from the plane", "such_places_per_nm2": 10.05, "r²SCAN": {"site_without_the_guest": {"neighbours": "9 Si at a mean 2.89 Å and 5 W at a mean 2.62 Å", "Voronoi_volume_A3": 13.5}, "guest_to_neighbours_A": {"Si": [2.47, 2.47, 2.54, 2.54, 2.56], "W": [2.66, 2.7, 2.7, 2.75, 2.75]}, "guest_Voronoi_volume_A3": 13.3, "largest_move_of_the_host_A": 0.12, "guest_Bader_charge_e": -0.15, "segregation_energy_eV": -0.29}}, {"form": "in place of Si, 2.0 Å from the plane", "such_places_per_nm2": 10.05, "r²SCAN": {"site_without_the_guest": {"neighbours": "9 Si at a mean 2.88 Å and 5 W at a mean 2.61 Å", "Voronoi_volume_A3": 13.5}, "guest_to_neighbours_A": {"Si": [2.48, 2.52, 2.52, 2.53, 2.53], "W": [2.68, 2.69, 2.69, 2.71, 2.71]}, "guest_Voronoi_volume_A3": 13.2, "largest_move_of_the_host_A": 0.12, "guest_Bader_charge_e": -0.16, "segregation_energy_eV": -0.12}}], "lowest_form": {"segregation_energy_eV": {"r²SCAN": -0.89, "PBEsol": -0.8, "RPBE": -0.72}, "agreement": "The methods agree on the sign. In r²SCAN, PBEsol and RPBE the boundary binds the guest. They span 0.17 eV, or 19% of the largest."}, "cohesion": {"method": "The cell is parted at the weakest cut that was found for the clean boundary (others may be as weak) by 13 Å of vacuum, with a dipole correction, and relaxed. The change in the work of separation is the guest's energy on the faces less that in its lowest form at the boundary (Rice and Wang's measure), so a positive one strengthens it and a negative one embrittles it. This is ideal brittle parting, with no plasticity, and it matters only as far as the guest gathers there. r²SCAN relaxed 3 of the potential's forms on the faces.", "lab_check": "Too few measurements could be compared to pass or fail our changes to cohesion in conducting compounds. r²SCAN had the right sign for 0 of 2 guests that mechanical tests find to strengthen NiAl's boundaries, or for 2 of 2 with the guest left where the cut finds it. No other compound was checked.", "with_the_guest_in_its_lowest_form_on_or_just_under_either_face": {"form": "in place of Si, 0.2 Å beyond the outermost plane of a face that ends in Si and W", "r²SCAN": {"site_without_the_guest": {"neighbours": "3 W at a mean 2.55 Å and 5 Si at a mean 2.74 Å"}, "guest_off_that_site_A": 0.36, "guest_to_neighbours_A": {"Si": [2.51, 2.51, 2.74, 2.74], "W": [2.71, 2.71, 2.72]}, "largest_move_of_the_host_A": 0.11, "guest_Bader_charge_e": -0.1, "change_in_work_function_eV": 0.01, "segregation_energy_eV": 0.05}, "change_in_work_of_separation_eV_per_guest": {"r²SCAN": 0.94, "PBEsol": 0.92, "RPBE": 0.76}, "at_this_coverage": {"r²SCAN": {"J_m2": 0.15, "percent_of_the_clean_work": 3.6}}, "agreement": "The methods agree on the sign. In r²SCAN, PBEsol and RPBE it raises the work of separation of the boundary. They span 0.18 eV, or 19% of the largest."}, "with_the_guest_left_where_that_cut_finds_it": {"form": "in place of Si, in the outermost plane of a face that ends in Si and W", "r²SCAN": {"site_without_the_guest": {"neighbours": "4 W at a mean 2.62 Å and 5 Si at a mean 2.90 Å"}, "guest_to_neighbours_A": {"Si": [2.54, 2.54, 2.79, 3.1], "W": [2.73, 2.73, 2.74, 2.75]}, "largest_move_of_the_host_A": 0.09, "guest_Bader_charge_e": -0.07, "change_in_work_function_eV": -0.02, "segregation_energy_eV": 0.06}, "change_in_work_of_separation_eV_per_guest": {"r²SCAN": 0.95, "PBEsol": 0.94, "RPBE": 0.79}, "at_this_coverage": {"r²SCAN": {"J_m2": 0.15, "percent_of_the_clean_work": 3.6}}, "agreement": "The methods agree on the sign. In r²SCAN, PBEsol and RPBE it raises the work of this parting, which isn't the easiest. They span 0.16 eV, or 17% of the largest."}}, "structure": {"about": "The lowest form at the boundary, relaxed in r²SCAN, in Å, from the guest outwards. The boundary is normal to z.", "cell": [[8.029, -6.199, 0.0], [8.029, 6.199, 0.0], [0.0, 0.0, 28.349]], "atoms": "Cu 0.00 0.00 0.00; Si 0.00 -1.64 -1.96; Si 0.00 -1.64 1.96; Si 1.57 2.04 0.00; Si -1.57 2.04 0.00; W -1.63 0.38 2.05; W -1.63 0.38 -2.05; W 1.63 0.38 -2.05; W 1.63 0.38 2.05; W 1.63 -2.16 0.00; W -1.63 -2.16 0.00; Si 0.00 2.41 2.00; Si 0.00 2.41 -2.00; Si 3.21 -0.10 0.00; Si -3.21 -0.10 0.00; W 0.00 4.11 0.00; Si 0.00 0.79 4.03; Si 0.00 0.79 -4.03; Si 3.21 -1.69 -2.02; Si 3.21 -1.69 2.02; Si -3.21 -1.69 2.02; Si -3.21 -1.69 -2.02; Si 0.00 -4.16 0.00; Si 3.21 2.43 -2.01; Si 3.21 2.43 2.01; Si -3.21 2.43 2.01; Si -3.21 2.43 -2.01; Si 1.60 -1.28 -4.05; Si 1.60 -1.28 4.05; Si -1.60 -1.28 -4.05; Si -1.60 -1.28 4.05; Si 1.60 -3.76 -2.02; Si 1.60 -3.76 2.02; Si -1.60 -3.76 -2.02; Si -1.60 -3.76 2.02; Si 1.60 4.51 -2.02; Si 1.60 4.51 2.02; Si -1.60 4.51 -2.02; Si -1.60 4.51 2.02; W 1.60 2.85 -4.05; W -1.61 2.85 -4.05; W -1.60 2.85 4.05; W 1.60 2.85 4.05; Si 3.21 0.80 -4.04; Si 3.21 0.80 4.04; Si -3.21 0.80 -4.04; Si -3.21 0.80 4.04; Si 4.82 2.05 0.00; Si -4.82 2.05 0.00; W 0.00 -3.33 -4.04; W 0.00 -3.33 4.04; W -4.82 0.37 2.04; W 4.82 0.37 -2.04; W 4.82 0.37 2.04; W -4.82 0.37 -2.04; W 4.82 -2.11 0.00; W -4.82 -2.11 0.00; W 0.00 -0.85 -6.07; W 0.00 -0.85 6.07; W 3.21 -3.34 -4.05; W 3.21 -3.34 4.05; W -3.21 -3.34 -4.05; W -3.21 -3.34 4.05; W 0.00 -5.83 -2.04; W 0.00 -5.83 2.04; Si 0.00 4.91 -4.06; Si 0.00 4.91 4.06; Si 1.61 1.21 -6.08; Si 1.61 1.21 6.08; Si -1.61 1.21 -6.08; Si -1.61 1.21 6.08; Si 6.42 -0.09 0.00; Si -6.42 -0.09 0.00; Si 4.82 -1.28 -4.06; Si 4.82 -1.28 4.06; Si -4.82 -1.28 -4.06; Si -4.82 -1.28 4.06; Si 0.00 3.29 6.06; Si 0.00 3.29 -6.06; Si 1.61 -2.91 -6.06; Si 1.61 -2.91 6.06; Si -1.61 -2.91 -6.06; Si -1.61 -2.91 6.06; W 3.21 -0.85 -6.08; W 3.21 -0.85 6.08; W -3.21 -0.85 6.08; W -3.21 -0.85 -6.08; Si 3.21 3.29 6.06; Si 3.21 3.29 -6.06; Si -3.21 3.29 -6.06; Si -3.21 3.29 6.06; Si 6.42 0.80 -4.04; Si 6.42 0.80 4.04; Si -6.42 0.80 4.04; Si -6.42 0.80 -4.04; Si 4.82 1.21 -6.08; Si 4.82 1.21 6.08; Si -4.82 1.21 -6.08; Si -4.82 1.21 6.08; Si 0.00 -4.99 -6.08; Si 0.00 -4.99 6.08; Si 1.61 -0.42 8.08; Si -1.61 -0.42 8.08; Si 1.61 -0.42 -8.08; Si -1.61 -0.42 -8.08; W 0.00 1.64 8.09; W 0.00 1.64 -8.09; Si 0.00 -2.50 8.10; Si 0.00 -2.50 -8.10; W 3.21 1.64 8.09; W 3.21 1.64 -8.09; W -3.21 1.64 -8.09; W -3.21 1.64 8.09; W 6.42 -0.85 -6.07; W 6.42 -0.85 6.07; W -6.42 -0.85 -6.07; W -6.42 -0.85 6.07; Si 1.61 3.70 -8.10; Si 1.61 3.70 8.10; Si -1.61 3.70 -8.10; Si -1.61 3.70 8.10; Si 3.21 -2.50 8.10; Si 3.21 -2.50 -8.10; Si -3.21 -2.50 8.10; Si -3.21 -2.50 -8.10; Si 4.82 -0.42 8.08; Si -4.82 -0.42 -8.08; Si 4.82 -0.42 -8.08; Si -4.82 -0.42 8.08; W 1.60 -4.56 8.09; W 1.60 -4.56 -8.09; W -1.61 -4.56 -8.09; W -1.61 -4.56 8.09; Si 0.00 5.78 -8.08; Si 0.00 5.78 8.08; Si 0.00 -0.01 10.12; Si 0.00 -0.01 -10.12; Si 1.61 2.07 -10.11; Si -1.61 2.07 10.11; Si 1.61 2.07 10.11; Si -1.61 2.07 -10.11; W 1.61 -2.07 10.12; W 1.61 -2.07 -10.12; W -1.61 -2.07 -10.12; W -1.61 -2.07 10.12; Si 3.21 -0.01 10.12; Si 3.21 -0.01 -10.12; Si -3.21 -0.01 -10.12; Si -3.21 -0.01 10.12; Si 0.00 -4.13 10.11; Si 0.00 -4.13 -10.11; W 0.00 4.13 -10.12; W 0.00 4.13 10.12; Si 4.82 2.07 10.11; Si -4.82 2.07 -10.11; Si 4.82 2.07 -10.11; Si -4.82 2.07 10.11; W 4.82 -2.07 10.12; W -4.82 -2.07 -10.12; W 4.82 -2.07 -10.12; W -4.82 -2.07 10.12; Si 6.42 -0.01 10.12; Si 6.42 -0.01 -10.12; Si -6.42 -0.01 -10.12; Si -6.42 -0.01 10.12; W 1.60 0.42 12.13; W 1.61 0.42 -12.13; W -1.61 0.42 12.13; W -1.61 0.42 -12.13; Si 0.00 -1.64 12.15; Si 0.00 -1.64 -12.15; Si 0.00 2.48 12.14; Si 0.00 2.48 -12.14; Si 3.21 -1.64 12.15; Si 3.21 -1.64 -12.15; Si -3.21 -1.64 12.15; Si -3.21 -1.64 -12.15; Si 1.61 -3.72 12.14; Si -1.61 -3.72 12.14; Si 1.61 -3.72 -12.14; Si -1.61 -3.72 -12.14; Si 3.21 2.48 12.14; Si 3.21 2.48 -12.14; Si -3.21 2.48 12.14; Si -3.21 2.48 -12.14; W 4.82 0.42 12.13; W 4.82 0.42 -12.13; W -4.82 0.42 -12.13; W -4.82 0.42 12.13; Si 1.61 4.56 12.15; Si 1.61 4.56 -12.15; Si -1.61 4.56 12.15; Si -1.61 4.56 -12.15; W 0.00 -5.78 12.13; W 0.00 -5.78 -12.13; Si 0.00 0.88 14.17; Si 1.61 -1.25 14.17; Si -1.61 -1.25 14.17; W 0.00 -3.29 14.17; W 1.61 2.90 14.17; W -1.61 2.90 14.17; Si 3.21 0.88 14.17; Si -3.21 0.88 14.17; W 3.21 -3.29 14.17; W -3.21 -3.29 14.17; Si 0.00 4.95 14.17; Si 4.82 -1.25 14.17; Si -4.82 -1.25 14.17; Si 6.42 0.88 14.17; Si -6.42 0.88 14.17"}, "run_times": ["relaxations with the learned potential PET-MAD, which propose the guest's sites, 3 runs (81 to 210 atoms): 65 to 150 s each on 16 vCPUs (AMD EPYC, Intel Xeon).", "r²SCAN relaxation, 9 runs (81 to 210 atoms): 51 to 566 s each on 8 vCPUs (AMD EPYC, Intel Xeon).", "r²SCAN single point, with a search for lower electronic states, in the DFT code, 4 runs (81 atoms): 245 to 402 s each on 8 vCPUs (AMD EPYC, Intel Xeon).", "PBEsol stresses of the perfect crystal, for its lattice, in the DFT code (3 atoms): 22 s on 16 vCPUs (AMD EPYC).", "PBEsol single point, with a search for lower electronic states, in the DFT code, 4 runs (81 atoms): 102 to 140 s each on 8 vCPUs (AMD EPYC).", "RPBE stresses of the perfect crystal, for its lattice, in the DFT code (3 atoms): 25 s on 16 vCPUs (AMD EPYC).", "RPBE single point, with a search for lower electronic states, in the DFT code, 4 runs (81 atoms): 116 to 335 s each on 8 vCPUs (AMD EPYC, Intel Xeon, Intel Xeon Platinum 8259CL).", "r²SCAN single point, with a search for lower electronic states, in the DFT code, 5 runs (210 atoms): 892 to 2,139 s each on 16 vCPUs (AMD EPYC, Intel Xeon).", "PBEsol single point, with a search for lower electronic states, in the DFT code (210 atoms): 1,406 s on 16 vCPUs (Intel Xeon).", "PBEsol single point, with a search for lower electronic states, in the DFT code, 6 runs (210 to 432 atoms): 22 to 34 s each on one H100.", "RPBE single point, with a search for lower electronic states, in the DFT code (210 atoms): 360 s on 16 vCPUs (Intel Xeon).", "RPBE single point, with a search for lower electronic states, in the DFT code, 6 runs (210 to 432 atoms): 23 to 37 s each on one H100.", "r²SCAN relaxation, 6 runs (210 to 432 atoms): 13 to 18 s each on one H100.", "r²SCAN single point, with a search for lower electronic states, in the DFT code, 5 runs (210 to 432 atoms): 49 to 83 s each on one H100."]}